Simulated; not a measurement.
{"formula": "ZnAl2Se2S2", "space_group": "C2", "property": "dielectric response", "method": {"name": "r²SCAN perturbation theory, at 0 K", "program": "dft", "known_error": "In our tests against measurements, in r²SCAN, electronic permittivities of main-group and closed-shell compounds were typically 4% too high (65 crystals), and static ones under 20 were 4% off (85, mostly measured at room temperature)."}, "notes": ["The indices and the reflectance, at normal incidence, hold well below the gap and above the vibrations, and the polarisability is by Clausius and Mossotti's relation. A single permittivity is a mean over directions, and the single index and the reflectance follow from the mean electronic permittivity. The principal indices are listed lowest first, and the birefringence is their spread.", "Tensors have x along a and y in the plane of a and b, and a Born tensor is that of the atom at its site's listed position, with a row for each direction of the field. An element's sites are numbered in the structure's order.", "The listed frequencies are harmonic, at Γ and transverse, with each degenerate set given once. Stability away from Γ wasn't calculated.", "The static permittivity is for a cell that keeps its shape, so it leaves out any part from a piezoelectric strain.", "The remaining notes are on the crystal's structure and ground state.", "The gap in r²SCAN is typically 20 to 30% too narrow, by our tests."], "caution": "Some of these results are doubtful; see the notes after them.", "values": {"static_permittivity": 7.9, "electronic_permittivity": 5.18, "ionic_permittivity": 2.73, "refractive_index": 2.28, "principal_refractive_indices": [2.265, 2.27, 2.292], "birefringence": 0.027, "reflectance_below_the_gap": 0.152, "electronic_polarisability_Å3_per_formula_unit": 21.9, "static_permittivity_tensor": [[7.68, 0, -0.01], [0, 7.9, 0], [-0.01, 0, 8.12]], "electronic_permittivity_tensor": [[5.13, 0, 0], [0, 5.15, 0], [0, 0, 5.25]], "born_charges_e": [{"site": "Zn", "mean": 2.03, "tensor": [[2.12, 0, -0.16], [0, 1.76, 0], [0.28, 0, 2.21]]}, {"site": "Al1", "mean": 2.54, "tensor": [[2.63, 0, 0.33], [0, 2.29, 0], [-0.47, 0, 2.71]]}, {"site": "Al2", "mean": 2.53, "tensor": [[2.28, 0, -0.01], [0, 3.06, 0], [0.01, 0, 2.26]]}, {"site": "Se", "mean": -1.64, "tensor": [[-1.26, 0.6, -0.12], [0.5, -1.62, 0.06], [-0.03, 0.12, -2.04]]}, {"site": "S", "mean": -1.91, "tensor": [[-2.25, -0.17, 0.04], [-0.1, -1.94, 0.61], [0.12, 0.53, -1.55]]}], "infrared_active_frequencies_cm-1": [91, 110, 113, 144, 146, 171, 203, 205, 216, 261, 273, 303, 346, 379, 390, 416, 417, 433], "permittivity_that_each_adds": [0.14, 0.18, 0.02, 0.09, 0.09, 0.03, 0.0, 0.25, 0.18, 0.17, 0.12, 0.07, 0.3, 0.08, 0.31, 0.13, 0.37, 0.2], "other_optical_frequencies_cm-1": [], "highest_polar_longitudinal_frequency_cm-1": 470}, "structure": {"cell": {"a": 7.628, "b": 10.602, "c": 5.439, "beta": 134.18}, "sites": [["Zn", "2a", 0, 0, 0], ["Al", "2a", 0, 0.4998, 0], ["Al", "2b", 0, 0.7402, 0.5], ["Se", "4c", 0.2345, 0.3641, 0.4903], ["S", "4c", 0.2372, 0.624, 0.9884]], "relaxed_in": "r²SCAN", "starting_structure": "a calculated one from the Materials Project"}, "ground_state": {"method": "r²SCAN", "program": "dft", "energy_above_hull_meV_per_atom": 9, "magnetic_order": "none"}, "notes_on_the_results": {"notes": ["The k-mesh may be coarse for the vibrations. It wasn't refined further, since a small error in their forces would change the static permittivity by under 4%.", "Of the 2.73 that the ions add to the mean permittivity, 0.37 comes from the vibration at 417 cm⁻¹ (kinetic energy 61% Al and 39% S), 0.31 from that at 390 cm⁻¹ (56% Al and 41% S) and 0.30 from that at 346 cm⁻¹ (80% Al and 19% Se). The lowest vibration that adds 0.1 or more is at 91 cm⁻¹ (49% Se and 36% Zn), and adds 0.14. The polar vibrations' mean frequency, weighted by what each adds and taken over inverse squares, is 202 cm⁻¹.", "The lowest optical vibration's kinetic energy is 49% Se and 36% Zn, and the highest one's 62% Al and 38% S.", "The remaining notes are on the crystal's structure and ground state.", "Learned potentials relaxed some other structures of this formula and put them higher, and DFT didn't calculate them, so one may still be lower."]}, "run_times": {"this_property": ["r²SCAN DFPT Γ-point phonons, permittivity and Born charges with their ground state (7 atoms, 75 k-points, further k-points of its own for the field's response): 1.7 min on 4 vCPUs (Intel Xeon 6975P-C)."]}}